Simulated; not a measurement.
{"formula": "AgCuInGaTe4", "space_group": "I-4", "property": "large polarons", "method": {"name": "r²SCAN+rVV10, by Fröhlich's model and Feynman's solution of it, from the band masses, the Born charges and the vibrations at Γ, with the response to a field in r²SCAN", "program": "dft", "known_error": "In our tests on six simple semiconductors and halides, the electrons' coupling lay within 20% of the value that follows from measurements in five (listed by Devreese, arXiv:cond-mat/0004497) and was half of it in CuCl (whose measured phonon we took from memory), and holes, edges of d or f bands and compounds of Pb, Bi or Po weren't tested."}, "notes": ["Spin–orbit coupling is left out. Where an edge is made of the levels of In or Te, other than s levels, it can change that carrier's mass severalfold, and the other values change with the mass.", "Masses are in electron masses, at the polar phonons' energy from each band edge, and α is the Fröhlich coupling. The model leaves out short-range forces, which can trap a carrier whatever its α.", "The remaining notes are on the crystal's structure and ground state.", "r²SCAN+rVV10 puts Cu's and Ag's filled d levels too high, so such a compound's gap is typically 0.6 to 1.1 eV too narrow, and can close.", "With spin–orbit coupling a gap in r²SCAN+rVV10 is usually too narrow, so it needn't be nearer the real one than the gap without."], "caution": "Some of these results are doubtful; see the notes after them.", "structure": {"cell": {"a": 6.256, "c": 12.25}, "sites": [["Ag", "2a", 0, 0, 0], ["Cu", "2c", 0, 0.5, 0.25], ["In", "2d", 0, 0.5, 0.75], ["Ga", "2b", 0, 0, 0.5], ["Te", "8g", 0.2241, 0.2581, 0.3744]], "relaxed_in": "r²SCAN+rVV10", "starting_structure": "a calculated one from the Materials Project"}, "values": {"electron_frohlich_coupling": 0.098, "electron_polaron_binding_meV": 2.1, "electron_polaron_mass_m_e": 0.068, "hole_frohlich_coupling": 0.203, "hole_polaron_binding_meV": 4.4, "hole_polaron_mass_m_e": 0.32, "mean_longitudinal_polar_phonon_meV": 22}, "ground_state": {"method": "r²SCAN+rVV10", "program": "dft", "energy_above_hull_meV_per_atom": 5, "magnetic_order": "none"}, "notes_on_the_results": {"notes": ["ε∞ is 10.88 and ε₀ is 13.0, and 1/ε∞ − 1/ε₀, as a mean over directions, is 0.0151. The longitudinal polar modes that screen most lie between 15 and 26 meV.", "Electrons, at Γ: the conductivity mass is 0.067, and α uses ⟨√m⟩² = 0.065. Summed over the polar modes, α is 0.10, and with a mean phonon of 22 meV the length √(ħ/2mω) is 52.2 Å. The polaron is bound by 2.1 meV, and its mass is 0.068.", "Holes, at Γ: the conductivity mass is 0.31, and α uses ⟨√m⟩² = 0.29. Summed over the polar modes, α is 0.20, and with a mean phonon of 22 meV the length √(ħ/2mω) is 24.4 Å. The polaron is bound by 4.4 meV, and its mass is 0.32. With the band's anisotropy, the coupling adds to the polaron's mass, to first order, as α = 0.26 would in a round band. By direction and band, the masses run from about 0.065 to 0.47 or more, so one mass stands for them only roughly.", "Each band within 0.12 eV of an edge is calculated out to 0.4 Å⁻¹ from it, and interpolated smoothly between the calculated directions. The conductivity mass is from the carriers' mean squared speed in those bands, by Boltzmann's weights. Their kT is set to two fifths of the phonons' energy, so that a parabolic band's current would be carried at that energy.", "For the coupling and the range of masses, a band is taken as a parabola in each direction, which understates α and the polaron's mass where it flattens further out. Where it doesn't reach the phonons' energy, the parabola is fitted where it comes nearest to that, and is rough. In the coupling, a split-off band counts by its Boltzmann factor at 300 K, or is left out if it's over 0.04 eV away and flat in some direction. A polaron's mass is the conductivity mass times the factor that Feynman's whole solution gives for the ellipsoid that best fits its band.", "With so narrow a calculated gap, ε∞ and a light band's mass can be far off, and the polarons' values with them."]}, "run_times": {"this_property": ["r²SCAN+rVV10 finite-difference Γ-point phonons with their ground state (8 atoms, 144 k-points): 1.9 min on 16 vCPUs (AMD EPYC).", "r²SCAN DFPT permittivity and Born charges with their ground state (8 atoms, 144 k-points, further k-points of its own for the field's response): 2.1 min on 16 vCPUs (AMD EPYC).", "r²SCAN+rVV10 single point with band energies, 2 runs (8 atoms, 5×5×5 k-mesh): 23 s (bands at 49 k-points) and 39 s (bands at 169 k-points) on 4 vCPUs.", "Together these used 69 vCPU-minutes."]}}